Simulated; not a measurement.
{"material": "amorphous Ge₂Sc₂O₇ on Si", "family": "amorphous insulators on silicon, germanium and other cubic channels", "design": {"channel": "Si", "host": "Sc", "guest": "Ge", "share": 0.5, "nitrogen": 0}, "what": "one cell of amorphous Ge₂Sc₂O₇", "formula": "Sc20Ge20O70", "method": "Quenched from the melt with the learned potential PET-MAD, which also gave the vibrations, and relaxed with its cell in r²SCAN (our DFT code). The gap with vibrations is from one snapshot, so its difference from the gap at rest is noisy. A gap is at Γ. It passes over one filled level for every 20 anions, and up to as many empty ones that are spread over fewer than ten atoms. The optical permittivity is from r²SCAN in VASP.", "check_against_measurements": {"summary": "This method failed its check, against internal photoemission from one group on 12 channels and photoemission from seven groups on silicon. Between channels, a change in the insulator's conduction edge over the channel's valence edge was 0.68 eV off (root mean square), where 0.5 was allowed and predicting no change gives 0.70. A change of insulator was 0.69 eV off for electrons, against 0.64, and 0.87 for holes, against 0.92. Without silica, both were about twice as far off as predicting no change. Against internal photoemission, the conduction edges of insulators other than silica lay 0.5 eV too low on silicon, on average, and 0.5 eV too high on germanium. Barriers for holes were 0.7 eV too high on average, and Al₂O₃'s and HfO₂'s on silicon 0.9 to 2.3 eV too high. Nine of the alloy channels weren't compared, SiGe among them. The channel's gap, which the barrier for electrons subtracts, is unchecked, as are the density, the permittivity and the bonds.", "properties": {}}, "caveats": ["By our own rule, a cell is partly crystallised if its cations' strongest Bragg peak is over half a perfect crystal's. Glassy ones have 0.15 to 0.4 of it, and some lie between.", "The hybrid's gaps of these glasses can miss those of real films by about 2 eV either way. Silica's is 9.9 eV against a measured 8.9 (Afanas'ev and Stesmans, 2000)."], "quench_ps": 14.4, "partly_crystallised": false, "density_g_cm3": 3.874, "optical_permittivity_zz": 3.475, "gap_ev": {"r2scan": 3.725, "hse06": 4.861, "dielectric_dependent_pbe0": 5.995, "dielectric_dependent_pbe0_with_vibrations": 5.567}, "cations": {"Ge": {"anions_around": 4.35, "median_bond_angstrom": 1.772}, "Sc": {"anions_around": 5.85, "median_bond_angstrom": 2.123}}, "largest_force_left_ev_angstrom": 0.051, "structure_from_learned_potential": {"lattice_angstrom": [[11.516, 0.0, 0.0], [0.0, 11.516, 0.0], [0.0, 0.0, 11.516]], "sites_fractional": [["O", 0.5146, 0.8451, 0.9658], ["Ge", 0.0238, 0.7425, 0.6056], ["O", 0.2268, 0.4165, 0.9003], ["O", 0.2552, 0.0862, 0.8302], ["Ge", 0.2644, 0.7145, 0.7588], ["O", 0.8895, 0.2543, 0.0339], ["Ge", 0.4492, 0.2734, 0.1197], ["O", 0.8078, 0.4848, 0.6432], ["O", 0.3061, 0.6472, 0.2925], ["Sc", 0.9097, 0.493, 0.0411], ["O", 0.9593, 0.6578, 0.0617], ["Sc", 0.4573, 0.559, 0.3691], ["O", 0.5329, 0.8121, 0.6905], ["Sc", 0.665, 0.8061, 0.8785], ["O", 0.6234, 0.6348, 0.6059], ["O", 0.9589, 0.1515, 0.5507], ["O", 0.1455, 0.7861, 0.1817], ["Sc", 0.1069, 0.4823, 0.7997], ["Ge", 0.2116, 0.5188, 0.2648], ["O", 0.9271, 0.5202, 0.8564], ["O", 0.6116, 0.4526, 0.3984], ["Ge", 0.0258, 0.9804, 0.0541], ["Ge", 0.3651, 0.8637, 0.9721], ["O", 0.8553, 0.5018, 0.2183], ["Sc", 0.6687, 0.4519, 0.2294], ["O", 0.0107, 0.077, 0.9274], ["O", 0.9555, 0.9798, 0.7365], ["O", 0.9725, 0.2928, 0.7837], ["Ge", 0.9303, 0.4971, 0.5542], ["Sc", 0.2849, 0.2731, 0.3544], ["O", 0.6728, 0.5079, 0.814], ["O", 0.6227, 0.3152, 0.6495], ["Sc", 0.7142, 0.7904, 0.6128], ["O", 0.3981, 0.6261, 0.767], ["O", 0.1809, 0.6331, 0.8626], ["Sc", 0.5708, 0.8309, 0.3532], ["O", 0.6363, 0.9075, 0.4987], ["Sc", 0.6319, 0.4636, 0.5656], ["O", 0.4414, 0.5156, 0.5606], ["Sc", 0.5506, 0.7125, 0.1089], ["O", 0.8663, 0.5673, 0.4405], ["Ge", 0.8064, 0.5659, 0.7785], ["Sc", 0.3006, 0.1309, 0.6528], ["O", 0.3663, 0.3952, 0.0663], ["O", 0.0508, 0.3966, 0.0378], ["O", 0.5438, 0.3439, 0.8979], ["O", 0.4816, 0.1338, 0.7285], ["Sc", 0.261, 0.8869, 0.5131], ["Sc", 0.0332, 0.2413, 0.1438], ["O", 0.1619, 0.9982, 0.6221], ["O", 0.55, 0.5783, 0.2218], ["O", 0.2457, 0.8869, 0.3426], ["O", 0.3894, 0.2093, 0.2413], ["Ge", 0.2967, 0.7895, 0.2296], ["O", 0.1949, 0.2248, 0.0321], ["O", 0.0819, 0.0698, 0.1608], ["O", 0.4352, 0.176, 0.9995], ["O", 0.7964, 0.139, 0.8299], ["O", 0.6767, 0.787, 0.2272], ["O", 0.7048, 0.9383, 0.727], ["O", 0.3211, 0.7478, 0.0615], ["O", 0.4798, 0.7165, 0.4553], ["O", 0.7982, 0.9075, 0.9357], ["Ge", 0.8223, 0.9897, 0.8116], ["O", 0.0065, 0.3707, 0.5441], ["O", 0.929, 0.9095, 0.1463], ["Ge", 0.528, 0.2759, 0.7561], ["Sc", 0.126, 0.7011, 0.0301], ["Ge", 0.9391, 0.5907, 0.3062], ["O", 0.1595, 0.1693, 0.4108], ["O", 0.346, 0.2815, 0.532], ["O", 0.1692, 0.2411, 0.674], ["O", 0.3142, 0.4493, 0.3611], ["O", 0.1769, 0.3564, 0.2186], ["O", 0.0818, 0.5521, 0.3418], ["Ge", 0.2072, 0.3894, 0.0562], ["Sc", 0.9945, 0.9722, 0.5644], ["Ge", 0.0274, 0.2544, 0.6429], ["Sc", 0.3881, 0.48, 0.8877], ["O", 0.3021, 0.9853, 0.0388], ["O", 0.921, 0.7388, 0.2878], ["O", 0.3865, 0.9993, 0.561], ["O", 0.5847, 0.3276, 0.1491], ["O", 0.0908, 0.8745, 0.963], ["O", 0.9471, 0.243, 0.2956], ["O", 0.5123, 0.5636, 0.9823], ["O", 0.3983, 0.3644, 0.744], ["O", 0.9774, 0.0043, 0.3907], ["Ge", 0.3334, 0.4118, 0.6093], ["Ge", 0.0125, 0.1538, 0.3929], ["Ge", 0.2948, 0.125, 0.9737], ["Sc", 0.1265, 0.9588, 0.8059], ["O", 0.4482, 0.8268, 0.2271], ["O", 0.3122, 0.7405, 0.6097], ["O", 0.295, 0.8495, 0.8334], ["O", 0.8911, 0.8146, 0.5829], ["O", 0.2116, 0.4838, 0.6594], ["O", 0.736, 0.4605, 0.0474], ["Ge", 0.6245, 0.4661, 0.9518], ["Ge", 0.9174, 0.2014, 0.8989], ["O", 0.1994, 0.5477, 0.1113], ["O", 0.7824, 0.7141, 0.767], ["Ge", 0.4691, 0.6823, 0.6173], ["Sc", 0.0452, 0.8678, 0.2981], ["Sc", 0.5415, 0.9793, 0.6326], ["Sc", 0.8247, 0.7728, 0.1258], ["O", 0.7008, 0.7096, 0.0134], ["O", 0.0142, 0.5948, 0.6379], ["O", 0.1141, 0.7889, 0.7198], ["O", 0.0878, 0.8136, 0.4859]]}, "structure_after_r2scan": {"lattice_angstrom": [[11.394, 0.538, 0.06], [0.538, 11.555, -0.164], [0.06, -0.164, 11.33]], "sites_fractional": [["O", 0.5097, 0.8296, 0.9624], ["Ge", 0.0231, 0.7462, 0.6007], ["O", 0.2181, 0.4149, 0.9035], ["O", 0.2576, 0.0875, 0.8278], ["Ge", 0.2651, 0.7123, 0.7491], ["O", 0.8849, 0.2399, 0.0579], ["Ge", 0.4571, 0.27, 0.1165], ["O", 0.8193, 0.4716, 0.6315], ["O", 0.3048, 0.6437, 0.2911], ["Sc", 0.9054, 0.5102, 0.0336], ["O", 0.9587, 0.6697, 0.0522], ["Sc", 0.4642, 0.5544, 0.3649], ["O", 0.5374, 0.8103, 0.6888], ["Sc", 0.6594, 0.793, 0.8667], ["O", 0.6324, 0.6258, 0.5973], ["O", 0.9557, 0.1664, 0.5622], ["O", 0.141, 0.7881, 0.1819], ["Sc", 0.1168, 0.4741, 0.7802], ["Ge", 0.2109, 0.5204, 0.2713], ["O", 0.9376, 0.5137, 0.8447], ["O", 0.6257, 0.4406, 0.3897], ["Ge", 0.0305, 0.9851, 0.0602], ["Ge", 0.3578, 0.8536, 0.9684], ["O", 0.8537, 0.5221, 0.2125], ["Sc", 0.6827, 0.4403, 0.2197], ["O", 0.0176, 0.0798, 0.9322], ["O", 0.9444, 0.9772, 0.7479], ["O", 0.9212, 0.278, 0.7912], ["Ge", 0.9368, 0.5045, 0.5396], ["Sc", 0.29, 0.2764, 0.3612], ["O", 0.6758, 0.4951, 0.806], ["O", 0.6227, 0.3008, 0.6333], ["Sc", 0.7155, 0.7796, 0.6012], ["O", 0.4105, 0.6322, 0.7621], ["O", 0.2029, 0.6268, 0.8627], ["Sc", 0.5646, 0.8281, 0.3444], ["O", 0.6294, 0.9012, 0.4932], ["Sc", 0.6446, 0.4499, 0.56], ["O", 0.4573, 0.5129, 0.5545], ["Sc", 0.5584, 0.7008, 0.1002], ["O", 0.8576, 0.5896, 0.4408], ["Ge", 0.8064, 0.5513, 0.7709], ["Sc", 0.2896, 0.1451, 0.6556], ["O", 0.3625, 0.39, 0.0649], ["O", 0.0402, 0.3944, 0.052], ["O", 0.5907, 0.3032, 0.8941], ["O", 0.4757, 0.1399, 0.7222], ["Sc", 0.2548, 0.8943, 0.5137], ["Sc", 0.0327, 0.2446, 0.1532], ["O", 0.1463, 0.0066, 0.6301], ["O", 0.5616, 0.5757, 0.2194], ["O", 0.2418, 0.8911, 0.3419], ["O", 0.4055, 0.2136, 0.2458], ["Ge", 0.2922, 0.7849, 0.2293], ["O", 0.1977, 0.2233, 0.0421], ["O", 0.0841, 0.0679, 0.1728], ["O", 0.4419, 0.1652, 0.9984], ["O", 0.7739, 0.1225, 0.8681], ["O", 0.6727, 0.7903, 0.2116], ["O", 0.6976, 0.9322, 0.7305], ["O", 0.3179, 0.7372, 0.0521], ["O", 0.4851, 0.7141, 0.4484], ["O", 0.7885, 0.887, 0.9396], ["Ge", 0.8088, 0.9781, 0.8225], ["O", 0.0219, 0.375, 0.5498], ["O", 0.9229, 0.9249, 0.1426], ["Ge", 0.5383, 0.2703, 0.7527], ["Sc", 0.1258, 0.7018, 0.0264], ["Ge", 0.9305, 0.6106, 0.3032], ["O", 0.172, 0.1722, 0.4313], ["O", 0.3429, 0.2871, 0.5462], ["O", 0.1495, 0.2768, 0.7117], ["O", 0.3197, 0.4505, 0.3678], ["O", 0.1807, 0.3615, 0.2289], ["O", 0.0748, 0.563, 0.3488], ["Ge", 0.2005, 0.3858, 0.06], ["Sc", 0.9804, 0.9809, 0.5721], ["Ge", 0.0088, 0.2668, 0.6621], ["Sc", 0.3637, 0.5099, 0.8993], ["O", 0.3003, 0.9837, 0.0374], ["O", 0.9123, 0.758, 0.2834], ["O", 0.3743, 0.0037, 0.5659], ["O", 0.5903, 0.3252, 0.1375], ["O", 0.0948, 0.8732, 0.964], ["O", 0.956, 0.2615, 0.3141], ["O", 0.5123, 0.5449, 0.9795], ["O", 0.416, 0.3845, 0.7565], ["O", 0.9809, 0.0222, 0.3986], ["Ge", 0.3544, 0.423, 0.6136], ["Ge", 0.0232, 0.1657, 0.4089], ["Ge", 0.3015, 0.1217, 0.9731], ["Sc", 0.1261, 0.963, 0.8084], ["O", 0.4414, 0.8164, 0.2188], ["O", 0.3169, 0.7453, 0.6021], ["O", 0.2908, 0.8482, 0.8271], ["O", 0.8859, 0.8247, 0.582], ["O", 0.2297, 0.5105, 0.6554], ["O", 0.7455, 0.4472, 0.0357], ["Ge", 0.6291, 0.4407, 0.9422], ["Ge", 0.8966, 0.1915, 0.9149], ["O", 0.1909, 0.5458, 0.1145], ["O", 0.7836, 0.7001, 0.7543], ["Ge", 0.4777, 0.6834, 0.6136], ["Sc", 0.0333, 0.8797, 0.2964], ["Sc", 0.5347, 0.9786, 0.6321], ["Sc", 0.8195, 0.7915, 0.1041], ["O", 0.7086, 0.6923, 0.9993], ["O", 0.0138, 0.5996, 0.6277], ["O", 0.1118, 0.784, 0.7201], ["O", 0.0853, 0.8214, 0.4861]]}, "run_times": ["r²SCAN and HSE06 on the channel's crystal in our DFT code (8 atoms): 26 s on 16 vCPUs (Intel Xeon).", "melt, quench and vibrations of the glass with PET-MAD, 6 runs (110 atoms): 2,510 to 2,590 s each on 4 vCPUs (AMD EPYC).", "r²SCAN relaxation of the glass in our DFT code, 6 runs (110 atoms): 174 to 908 s each on 16 vCPUs (AMD EPYC, Intel Xeon).", "levels of the glass in our DFT code, once with HSE06 and twice with dielectric-dependent PBE0, 6 runs (110 atoms): 329 to 1,428 s each on 16 vCPUs (AMD EPYC).", "melt and quench of the insulator on the channel with PET-MAD, 10 runs (225 atoms): 663 to 1,598 s each on 16 vCPUs (AMD EPYC, Intel Xeon).", "r²SCAN relaxation of the stack in our DFT code, 10 runs (225 atoms): 135 to 292 s each on 16 vCPUs (AMD EPYC, Intel Xeon)."]}